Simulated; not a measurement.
{"formula": "Mg5Te4S", "space_group": "P3m1", "property": "spin–orbit splittings at the band edges", "method": {"name": "r²SCAN with spin–orbit coupling", "program": "dft", "known_error": "In our tests on 11 semiconductors with no atom heavier than tellurium, r²SCAN's split-off energies were typically 5% under the measured ones (in Carrier and Wei, arXiv:cond-mat/0403409), while its gaps are usually too narrow, and its spin splittings have had only one test against measurement (Sakano et al., arXiv:1205.3005)."}, "notes": ["The bands, and so the gap, were made self-consistent with spin–orbit coupling, with no atom moved.", "The remaining notes are on the crystal's structure and ground state.", "The gap in r²SCAN+rVV10 is typically 20 to 30% too narrow, by our tests.", "With spin–orbit coupling a gap in r²SCAN+rVV10 is usually too narrow, so it needn't be nearer the real one than the gap without."], "values": {"r²SCAN_gap_without_the_coupling_eV": 2.21, "r²SCAN_gap_with_the_coupling_eV": 1.95, "valence_top_at": "Γ", "conduction_bottom_at": "Γ", "valence_spin_splitting_meV": 0, "valence_spin_splitting_coefficient_α_eV_Å": "under 0.05", "conduction_spin_splitting_meV": 0, "conduction_spin_splitting_coefficient_α_eV_Å": "under 0.05"}, "structure": {"cell": {"a": 4.452, "c": 36.175}, "sites": [["Mg", "1a", 0, 0, 0], ["Mg", "1a", 0, 0, 0.1863], ["Mg", "1a", 0, 0, 0.3727], ["Mg", "1a", 0, 0, 0.5818], ["Mg", "1a", 0, 0, 0.791], ["Mg", "1b", "1/3", "2/3", 0.0814], ["Mg", "1b", "1/3", "2/3", 0.2677], ["Mg", "1b", "1/3", "2/3", 0.4772], ["Mg", "1b", "1/3", "2/3", 0.6864], ["Mg", "1b", "1/3", "2/3", 0.8956], ["Te", "1a", 0, 0, 0.1091], ["Te", "1a", 0, 0, 0.2955], ["Te", "1a", 0, 0, 0.5046], ["Te", "1a", 0, 0, 0.7137], ["Te", "1a", 0, 0, 0.9228], ["Te", "1b", "1/3", "2/3", 0.4], ["Te", "1b", "1/3", "2/3", 0.6092], ["Te", "1b", "1/3", "2/3", 0.8183], ["S", "1b", "1/3", "2/3", 0.0144], ["S", "1b", "1/3", "2/3", 0.2007]], "relaxed_in": "r²SCAN+rVV10", "starting_structure": "a calculated one from the Alexandria database"}, "ground_state": {"method": "r²SCAN+rVV10", "program": "dft", "energy_above_hull_meV_per_atom": 50, "magnetic_order": "none"}, "notes_on_the_results": {"notes": ["Without the coupling, neither edge is a threefold level that lies clear of the other bands, so no split-off energy is given.", "Spins at the valence edge: the band's two branches lie within 1 meV of each other. Near Γ they have no splitting that is linear in k, or one with a coefficient under 0.05 eV Å.", "Spins at the conduction edge: the band's two branches lie within 1 meV of each other. Near Γ they have no splitting that is linear in k, or one with a coefficient under 0.05 eV Å. The fit gives about 0.007, which is too small to be resolved here."]}, "run_times": {"this_property": ["r²SCAN single point, 2 runs (20 atoms): 18 s (25 k-points) and 34 s (81 k-points) on 4 vCPUs (AMD EPYC).", "r²SCAN single point with band energies (20 atoms, 25 k-points, bands at 26 k-points): 20 s on 16 vCPUs (AMD EPYC).", "r²SCAN single point with band energies (20 atoms, 25 k-points, bands at 6 k-points): 25 s on 4 vCPUs (AMD EPYC).", "r²SCAN+SOC single point with band energies (20 atoms, 25 k-points, with a search for the band edges over many further k-points): 83 s on 16 vCPUs (AMD EPYC).", "Together these used 33 vCPU-minutes."]}}